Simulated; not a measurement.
{"formula": "CdZn7Se8", "space_group": "F-43m", "property": "core-level binding energy in X-ray photoemission", "of": {"line": "Se 3d5/2"}, "method": {"name": "HSE06 without the valence electrons' spin–orbit coupling, with a core electron taken out of one atom in a supercell of 64 atoms, and the valence electrons relaxed (ΔSCF)", "program": "dft", "known_error": "In our tests without moments, this calculation in HSE06 put 15 measured lines of elements past Ti too low by 0.4 to 2.8 eV, so only differences between one element's crystals should be set against measurements."}, "notes": ["The hole leaves the supercell charged. The DFT code adds 0.28 eV for its periodic images, with the electrons' permittivity of 6.4 that it gives in r²SCAN.", "Counted from the valence band's top, an energy tells as much of that top as of the atom's charge, and a spectrum that is counted from the Fermi level would lie higher.", "The sites of Se are numbered as the structure lists them, and a value without a site is the mean over its atoms.", "The energies are the calculation's own, with no measured line to set their scale. In the supercell, the DFT code's search for a lower state of the electrons was off. Satellites, vibrations and surfaces are left out.", "The remaining notes are on the crystal's structure and ground state.", "The gap in r²SCAN is typically 20 to 30% too narrow, by our tests."], "values": {"binding_energy_from_the_valence_band_top_eV": 52.51, "binding_energy_from_the_valence_band_top_by_site_eV": {"Se1": 52.59, "Se2": 52.44}, "counted_from": "the valence band's top"}, "structure": {"cell": {"a": 11.452}, "sites": [["Cd", "4a", 0, 0, 0], ["Zn", "4b", 0.5, 0.5, 0.5], ["Zn", "24g", 0.0007, 0.25, 0.25], ["Se", "16e", 0.3749, 0.3749, 0.3749], ["Se", "16e", 0.8692, 0.8692, 0.8692]], "relaxed_in": "r²SCAN", "starting_structure": "an ordered model of a disordered alloy, made by putting other elements into a structure from the Materials Project or the Crystallography Open Database and relaxing it with the learned potential PET-OMat"}, "ground_state": {"method": "r²SCAN", "program": "dft", "energy_above_hull_meV_per_atom": 12, "magnetic_order": "none"}, "notes_on_the_results": {"notes": ["The same calculation in plain r²SCAN gives a mean of 53.85 eV. Part of that difference is the core's own, and alike in all of the element's crystals."]}, "run_times": {"this_property": ["HSE06 single point (16 atoms, 32 k-points): 44 s on 16 vCPUs (AMD EPYC).", "r²SCAN DFPT permittivity and Born charges with their ground state (16 atoms, 4×4×4 k-mesh, further k-points of its own for the field's response): 34 s on 16 vCPUs (AMD EPYC).", "pydefect, image-charge correction: 2 s on 4 vCPUs (AMD EPYC).", "HSE06 ΔSCF core-level binding energy from a ground state and a spin-polarised core-hole run, 2 runs (64 atoms, 2×2×2 k-mesh): 25 to 56 min each on 32 vCPUs.", "r²SCAN single point (16 atoms, 32 k-points): 8 s on 4 vCPUs (AMD EPYC).", "r²SCAN ΔSCF core-level binding energy from a ground state and a spin-polarised core-hole run, 2 runs (64 atoms, 2×2×2 k-mesh): 2.0 to 2.1 min each on 16 vCPUs (AMD EPYC).", "Together these used 44 vCPU-hours."]}}